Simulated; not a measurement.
{"formula": "LaCuO2", "space_group": "R-3m", "property": "relaxed structure and ground state", "method": {"name": "LDA", "program": "dft", "in_general": "The crystal is relaxed with density functional theory in a plane-wave PAW code, using LDA, the local density approximation, with spin. DFT starts from a learned potential's guess (PET-MAD or PET-OMat) where that lies near the starting structure, and from the starting structure too where the guess goes far. A few collinear magnetic orders are tried wherever a moment survives, and the relaxation keeps the starting symmetry unless such an order lowers it. All this is at 0 K, for perfectly ordered crystals, without zero-point energy, spin–orbit coupling, a Hubbard U or long-range dispersion forces.", "caveats": ["Its PAW files were made for PBE, and in tests two programs' LDA formation energies typically differed by 0.01 eV per atom, and by 0.02 in oxides."]}, "values": {"volume_Å3_per_atom": 17.22, "density_g_per_cm3": 5.65, "formation_energy_eV_per_atom": -2.502, "band_gap_eV": 2.35, "least_direct_gap_eV": 2.35, "magnetic_order": "none"}, "structure": {"cell": {"a": 3.797, "c": 16.549}, "sites": [["La", "3a", 0, 0, 0], ["Cu", "3b", 0, 0, 0.5], ["O", "6c", 0, 0, 0.3933]], "relaxed_in": "LDA", "starting_structure": "a measured one from the Crystallography Open Database", "before_relaxation": {"space_group": "R-3m", "cell": {"a": 3.83, "c": 17.1}, "sites": [["La", "3a", 0, 0, 0], ["Cu", "3b", 0, 0, 0.5], ["O", "6c", 0, 0, 0.392]]}}, "measured": ["Measured at an unlisted temperature: a = 3.830 Å and c = 17.100 Å (Haas and Kordes, Zeitschrift für Kristallographie 129, 259, 1969; COD 9008169). The relaxed volume is 4.9% smaller. In the measured cell, the relaxed fractional coordinates put every atom within 0.03 Å of its measured place."], "notes_on_the_results": {"notes": ["Relaxed LaCuO₂: space group R-3m, 4 atoms in the primitive cell, 17.22 Å³ per atom, 5.65 g/cm³", "Neighbours: La has 6 O at 2.41 Å. Cu has 2 O at 1.77 Å (180° apart). O has 1 Cu at 1.77 Å and 3 La at 2.41 Å. The shortest La–Cu distance is 3.52 Å, La–La 3.80 Å and Cu–Cu 3.80 Å.", "Formation energy: −2.502 eV per atom, from double hcp La (space group P6_3/mmc), fcc Cu (space group Fm-3m) and O₂ molecules.", "Magnetism: no moments survive from a start with parallel spins.", "Band gap (LDA): 2.35 eV, direct, at the zone-boundary point k = (0.5, 0, 0.5). Here k is in the reciprocal axes of the conventional cell."]}, "run_times": {"this_calculation": ["LDA single point, 2 runs (4 atoms): 4 s (196 k-points, spin-polarised) and 4 s (675 k-points) on 4 vCPUs (AMD EPYC).", "LDA relaxation (4 atoms, 196 k-points, 4 steps): 4 s on 4 vCPUs (AMD EPYC).", "LDA single point with band energies, 2 runs (4 atoms, 196 k-points): 3 s (bands at 8 k-points) and 4 s (bands at 99 k-points) on 4 vCPUs (AMD EPYC).", "Together these used 76 vCPU-seconds."]}}